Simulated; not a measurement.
{"formula": "Hf(HPO3)2", "space_group": "P-3", "property": "orbital make-up of the electronic states", "method": {"name": "r²SCAN+rVV10, with Löwdin's projections of the states", "program": "our DFT code", "known_error": "In our tests on 61 crystals, our DFT code and VASP agreed within 0.05 eV on a centre and 1 point on a share nine times in ten, but another choice of orbitals often changes a share by 10 to 60% of itself, and typically moves a centre by 0.1 eV, or by 0.3 for an early metal's d and 0.7 for a metal's p."}, "notes": ["Our DFT code projects the states on free atoms' orbitals, made orthogonal by Löwdin's method, and our own script averages over energy, so counts and shares are approximate.", "A shell's centre is the mean energy of the middle 80% of its filled states, over all its element's atoms, and its marks are the means around their 10% and 90% points. Its count includes its share of the bonds, so a formally empty shell has one too.", "What a shell has below the lowest energy that is counted, as in the 2s bands of N, O and F, is left out, so its count can be short.", "Energies are from the valence-band top, and states are counted down to −12 eV. A shell may have gaps between its marks, so its centre is a mean and needn't be a level. Weight in a distant band can pull a mark far out, and the centre too.", "The shares of the highest filled and the lowest empty state are means over any states that are degenerate with them. Those within 0.3 eV can differ, since a flatter band nearby can outweigh that state.", "The rest of the states lies in shells that aren't named, such as most elements' outer s, or in no orbital, as between the atoms. Most metals' empty p shells aren't projected on, so their neighbours' counts and shares take in part of that weight.", "These states are calculated without spin–orbit coupling, which would split Hf 5d.", "The remaining notes are on the crystal's structure and ground state.", "The gap in r²SCAN+rVV10 is typically 20 to 30% too narrow, by our tests."], "structure": {"cell": {"a": 5.382, "c": 5.347}, "sites": [["Hf", "1a", 0, 0, 0], ["H", "2d", "1/3", "2/3", 0.4361], ["P", "2d", "1/3", "2/3", 0.6966], ["O", "6g", 0.1363, 0.3582, 0.78]], "relaxed_in": "r²SCAN+rVV10", "starting_structure": "a calculated one from the Open Quantum Materials Database"}, "values": {"filled_shells": {"Hf 5d": {"electrons_per_atom": 1.7, "centre_eV": -3.81, "lower_mark_eV": -7.3, "upper_mark_eV": -1.4}, "H 1s": {"electrons_per_atom": 1.0, "centre_eV": -3.58, "lower_mark_eV": -8.3, "upper_mark_eV": -0.8}, "P 3p": {"electrons_per_atom": 1.4, "centre_eV": -5.11, "lower_mark_eV": -6.8, "upper_mark_eV": -2.9}, "O 2p": {"electrons_per_atom": 5.0, "centre_eV": -2.59, "lower_mark_eV": -6.2, "upper_mark_eV": -0.6}}, "shares_within_0.3_eV_of_the_valence_band_top_percent": {"O 2p": 96, "H 1s": 1, "the rest": 2}, "shares_within_0.3_eV_of_the_conduction_band_bottom_percent": {"Hf 5d": 68, "P 3p": 12, "O 2p": 5, "H 1s": 2, "the rest": 13}, "shares_of_the_highest_filled_state_percent": {"O 2p": 95, "H 1s": 2, "Hf 5d": 1, "the rest": 2}, "shares_of_the_lowest_empty_state_percent": {"Hf 5d": 63, "P 3p": 15, "H 1s": 3, "O 2p": 3, "the rest": 15}}, "ground_state": {"method": "r²SCAN+rVV10", "program": "our DFT code", "energy_above_hull_meV_per_atom": 0, "magnetic_order": "none"}, "run_times": {"this_property": ["Our DFT code, r²SCAN+rVV10 single point with density of states (11 atoms, 180 k-points, 1,584-point k-mesh for the density of states): 11 s on 16 vCPUs (Intel Xeon)."]}}